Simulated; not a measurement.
{"formula": "CdSiAsP", "space_group": "Cc", "property": "elastic stiffness", "method": {"name": "r²SCAN, from the stresses under strains of about 1% with the atoms relaxed, at 0 K", "program": "dft", "known_error": "In our tests of r²SCAN on semiconductors and insulators without moments, the bulk modulus was typically 6% from the measured one (167 crystals), and the shear modulus 4%, mostly too high (57)."}, "notes": ["The constants are the independent ones, in Voigt's notation, with x along a and y in the plane of a and b.", "The first three moduli are a polycrystal's, as Hill's means of Reuss's and Voigt's bounds, and they give the sound speeds and the Debye temperature. The hydrostatic bulk modulus is a single crystal's, in the limit of zero pressure. The minimum conductivity is Cahill's estimate of what vibrations alone would carry in the same solid fully disordered, at high temperature, and isn't the crystal's.", "An elastically stable crystal can still have unstable vibrations.", "The remaining notes are on the crystal's structure and ground state.", "The gap in r²SCAN is typically 20 to 30% too narrow, by our tests."], "values": {"bulk_modulus_GPa": 75.4, "shear_modulus_GPa": 38.3, "young_modulus_GPa": 98.4, "poisson_ratio": 0.28, "elastically_stable": true, "elastic_constants_GPa": {"C11": 133, "C12": 36.7, "C13": 60.7, "C22": 132, "C23": 60.6, "C33": 98.2, "C44": 52.6, "C55": 52.6, "C66": 31.1, "C15": -1.2, "C25": 1.2, "C35": -1.2, "C46": -0.4}, "density_g_per_cm3": 4.54, "hydrostatic_bulk_modulus_GPa": 75.3, "bulk_modulus_bounds_GPa": [75.3, 75.5], "shear_modulus_bounds_GPa": [35.7, 40.9], "universal_anisotropy_index": 0.73, "bulk_over_shear_modulus": 1.97, "young_moduli_along_x_y_z_GPa": [95.3, 94.8, 54.7], "linear_compressibilities_along_x_y_z_per_TPa": [4.04, 4.06, 5.18], "longitudinal_sound_speed_km_per_s": 5.28, "transverse_sound_speed_km_per_s": 2.91, "mean_sound_speed_km_per_s": 3.24, "debye_temperature_K": 341, "minimum_lattice_thermal_conductivity_W_per_m_K": 0.77}, "structure": {"cell": {"a": 8.217, "b": 8.213, "c": 6.694, "beta": 127.05}, "sites": [["Cd", "4a", 0, 0.1332, 0], ["Si", "4a", 0.0128, 0.38, 0.5], ["As", "4a", 0.1545, 0.1443, 0.7493], ["P", "4a", 0.1121, 0.3991, 0.251]], "relaxed_in": "r²SCAN", "starting_structure": "a calculated one from the Open Quantum Materials Database"}, "ground_state": {"method": "r²SCAN", "program": "dft", "energy_above_hull_meV_per_atom": 3, "magnetic_order": "none"}, "run_times": {"this_property": ["r²SCAN relaxation in a fixed cell for the elastic constants, 9 runs (8 atoms, 5×5×5 k-mesh): from 10 s (3 steps) to 25 s (5 steps) on 16 vCPUs (AMD EPYC), summing to 2.5 min."]}}